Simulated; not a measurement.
{"formula": "SiP", "space_group": "Cmc2_1", "property": "relaxed structure and ground state", "method": {"name": "AM05", "program": "VASP 6.6.1", "in_general": "The crystal is relaxed with density functional theory in VASP, a plane-wave PAW code, using AM05, a GGA functional, with spin. DFT starts from a learned potential's guess (PET-MAD or PET-OMat) where that lies near the starting structure, and from the starting structure too where the guess goes far. A few collinear magnetic orders are tried wherever a moment survives, and the relaxation keeps the starting symmetry unless such an order lowers it. All this is at 0 K, for perfectly ordered crystals, without zero-point energy, spin–orbit coupling, a Hubbard U or long-range dispersion forces. VASP gives the energies, forces and stresses, and our own optimiser moves the atoms and the cell, with the stress corrected for the finite cutoff."}, "caution": "Some of these results are doubtful; see the notes after them.", "values": {"volume_Å3_per_atom": 34.06, "density_g_per_cm3": 1.44, "formation_energy_eV_per_atom": -0.173, "band_gap_eV": 1.81, "least_direct_gap_eV": 1.81, "magnetic_order": "none"}, "structure": {"cell": {"a": 3.501, "b": 20.357, "c": 22.941}, "sites": [["Si", "4a", 0, 0.0521, 0], ["Si", "4a", 0, 0.1641, 0.0251], ["Si", "4a", 0, 0.2089, 0.5685], ["Si", "4a", 0, 0.2116, 0.4664], ["Si", "4a", 0, 0.4251, 0.9566], ["Si", "4a", 0, 0.4278, 0.0587], ["P", "4a", 0, 0.0075, 0.5846], ["P", "4a", 0, 0.1212, 0.4092], ["P", "4a", 0, 0.2237, 0.9405], ["P", "4a", 0, 0.318, 0.5864], ["P", "4a", 0, 0.3374, 0.1159], ["P", "4a", 0, 0.4658, 0.4386]], "relaxed_in": "AM05", "starting_structure": "a measured one from the Crystallography Open Database", "before_relaxation": {"space_group": "Cmc2_1", "cell": {"a": 3.526, "b": 20.563, "c": 13.666}, "sites": [["Si", "4a", 0, 0.06, 0], ["Si", "4a", 0, 0.1707, 0.0422], ["Si", "4a", 0, 0.2019, 0.6147], ["Si", "4a", 0, 0.2048, 0.443], ["Si", "4a", 0, 0.4326, 0.9279], ["Si", "4a", 0, 0.4358, 0.0994], ["P", "4a", 0, 0.0003, 0.6423], ["P", "4a", 0, 0.1138, 0.3497], ["P", "4a", 0, 0.231, 0.9001], ["P", "4a", 0, 0.3104, 0.6447], ["P", "4a", 0, 0.3445, 0.1928], ["P", "4a", 0, 0.4588, 0.3975]]}}, "measured": ["The calculation began from the structure of COD 7229436 (Li et al., CrystEngComm, 2017, doi:10.1039/C7CE01676J)."], "notes_on_the_results": {"notes": ["Relaxed SiP: space group Cmc2_1, 24 atoms in the primitive cell, 34.06 Å³ per atom, 1.44 g/cm³", "Neighbours: Si1, Si2, Si3, Si4, Si5 and Si6 have 3 P at 2.26 to 2.29 Å and 1 Si at 2.34 to 2.35 Å [SiP₃, with angles of 101, 109 and 116°]. P1, P2, P3, P4, P5 and P6 have 3 Si at 2.26 to 2.29 Å.", "The strongest bonds, judged by their lengths, form layers, and the shortest contact between those is P–P at 7.71 Å.", "DFT ends in this structure from a learned potential's guess, which lay near the starting structure.", "Formation energy: −0.173 eV per atom, from Si (space group Fd-3m) and black P (space group Cmce; measured enthalpies usually start from red P or else from white P, which lies higher).", "Magnetism: no moments survive from a start with parallel spins.", "Band gap (AM05): 1.81 eV, direct, at the zone-boundary point k = (0, 1, 0). Here k is in the reciprocal axes of the conventional cell."], "on_the_method": {"caveats": ["Its layers, chains or molecules are all but unbound in this functional, so its volume probably depends on where the relaxation stopped."]}}, "run_times": {"this_calculation": ["VASP, AM05 single point (24 atoms, 10 k-points, spin-polarised, light settings): 33 s on 32 vCPUs (Intel Xeon).", "The learned potential PET-OMat, finite-difference Hessian to precondition DFT's relaxation, 4 runs (24 atoms): 11 to 12 s each on 4 vCPUs (Intel Xeon), summing to 46 s.", "VASP, AM05 relaxation, 4 runs (24 atoms): from 3.9 min (12 k-points, 7 steps) to 17 min (40 k-points, 5 steps) on 32 vCPUs, summing to 35 min.", "VASP, AM05 single point with band energies (24 atoms, 20 k-points, bands at 60 k-points): 2.4 min on 32 vCPUs (Intel Xeon).", "Together these used 20 vCPU-hours."]}}